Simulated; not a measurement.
{"formula": "GdGaO3", "space_group": "Pnma", "property": "refractive index and optical absorption", "method": {"name": "r²SCAN by independent particles, moved to HSE06's gap, without excitons, local fields, phonons or spin–orbit coupling", "program": "dft", "known_error": "We have no test on magnets, and in our tests on 54 other crystals with direct gaps over 1.2 eV, it missed the refractive index measured below the gap by 3% on average."}, "notes": ["In a magnet one shift for all transitions is crude, and those within an ion's own shell, which colour many such crystals, are missing. r²SCAN misplaces the f levels of Gd, so the transitions from or to them are unreliable.", "The remaining notes are on the crystal's structure and ground state.", "The gap in r²SCAN is typically 20 to 30% too narrow, by our tests.", "r²SCAN can choose the wrong magnetic order, or give one to a crystal that really has none."], "caution": "The crystal's structure or ground state is in some doubt; see the notes after the results.", "structure": {"cell": {"a": 5.539, "b": 7.613, "c": 5.322}, "sites": [["Gd", "4c", 0.0604, 0.25, 0.4845], ["Ga", "4a", 0, 0, 0], ["O", "4c", 0.4715, 0.25, 0.5965], ["O", "8d", 0.2009, 0.5502, 0.7005]], "relaxed_in": "r²SCAN", "starting_structure": "a calculated one from the Materials Project"}, "values": {"refractive_index_at_long_wavelengths": 2.03, "electronic_permittivity": 4.13, "refractive_index_at_589_nm": 2.06, "refractive_index_at_589_nm_by_polarisation": {"along a": 2.07, "along b": 2.05, "along c": 2.08}, "birefringence_at_long_wavelengths": 0.027, "birefringence_at_589_nm": 0.029, "abbe_number": 46, "onset_of_direct_absorption_at_1_per_μm_eV": 5.76, "onset_above_band_gap_eV": 0.05, "onset_of_direct_absorption_at_10_per_μm_eV": 6.11, "direct_absorption_at_589_nm_per_μm": 0, "efficiency_of_an_ideal_solar_cell_0.5_μm_thick_by_direct_absorption_percent": 0.0}, "ground_state": {"method": "r²SCAN", "program": "dft", "energy_above_hull_meV_per_atom": 24, "magnetic_order": "antiferromagnetic"}, "notes_on_the_results": {"notes": ["Every transition is moved up by 1.03 eV, which makes the least direct gap 5.73 eV, as in HSE06. That is also its band gap, to within 0.02 eV.", "The transition across r²SCAN's least direct gap, at Γ, is allowed: its Kane energy 2|p|²/m is 2.7 eV, as a mean over polarisations (0.00 along a, 8.1 along b and 0.00 along c). Another strong transition lies only 0.07 eV higher, and isn't counted.", "Some polarisation reaches 1 per μm at 5.73 eV, and at 5.83 eV all of them do, a spread of 0.10 eV. By axis, it is first reached at 5.77 eV along a, 5.73 eV along b and 5.83 eV along c.", "Up to 13 eV, the mean ε₂, smoothed, has peaks of 2.6 at 6.4 eV and 6.5 at 9.1 eV.", "The onsets share the error of HSE06's gap. In our tests on crystals other than halides to which it gave 4 to 6 eV, HSE06 missed 14 measured band gaps by 0.4 eV on average, nearly always too narrow, and 28 edges of absorption by as much, either way.", "The remaining notes are on the crystal's structure and ground state.", "Learned potentials relaxed some other structures of this formula and put them higher, and DFT didn't calculate them, so one may still be lower."]}, "run_times": {"this_property": ["HSE06 single point with band energies (20 atoms, 24 k-points, bands at 3 k-points, spin-polarised): 4.2 min on 16 vCPUs (AMD EPYC).", "r²SCAN single point with independent-particle optics, 2 runs (20 atoms, 200 k-points, spin-polarised): 1.9 min (1 k-point for the optics, 83 empty bands) and 21 min (101 empty bands) on 16 vCPUs (AMD EPYC).", "Together these used 7.1 vCPU-hours."]}}